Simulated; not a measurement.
{"formula": "SrAuCd", "space_group": "Pnma", "property": "orbital make-up of the electronic states", "method": {"name": "r²SCAN, with Löwdin's projections of the states", "program": "our DFT code", "known_error": "In our tests on 61 crystals, our DFT code and VASP agreed within 0.05 eV on a centre and 1 point on a share nine times in ten, but another choice of orbitals often changes a share by 10 to 60% of itself, and typically moves a centre by 0.1 eV, or by 0.3 for an early metal's d and 0.7 for a metal's p."}, "notes": ["Our DFT code projects the states on free atoms' orbitals, made orthogonal by Löwdin's method, and our own script averages over energy, so counts and shares are approximate.", "A shell's centre is the mean energy of the middle 80% of its filled states, over all its element's atoms, and its marks are the means around their 10% and 90% points. Its count includes its share of the bonds, so a formally empty shell has one too.", "In our tests against measurement (in arXiv:1505.05245 and arXiv:2007.11150), r²SCAN put the d states of Zn and Cd 1.6 to 3.2 eV too high.", "Energies are from the Fermi level, and states are counted down to −12 eV, or −17 for Cd 4d. A shell may have gaps between its marks, so its centre is a mean and needn't be a level. Weight in a distant band can pull a mark far out, and the centre too.", "Densities of states are of both spins, and are converged to about 5%, except beside narrow peaks and in dips. Those at the Fermi level are averaged over about 0.1 eV, so beside a steep edge they take in its tail.", "The empty d shell of Sr is projected on for the shares, and not for the counts.", "The d shell of Sr is wide enough to take in part of the neighbours' states, so its weight at the Fermi level can be too high.", "These states are calculated without spin–orbit coupling, which would split Au 5d."], "caution": "Some of these results are doubtful; see the notes after them.", "structure": {"cell": {"a": 7.711, "b": 4.547, "c": 8.925}, "sites": [["Sr", "4c", 0.0373, 0.25, 0.1843], ["Au", "4c", 0.2628, 0.25, 0.8774], ["Cd", "4c", 0.1438, 0.25, 0.5622]], "relaxed_in": "r²SCAN", "starting_structure": "a calculated one from the Materials Project"}, "values": {"filled_shells": {"Au 5d": {"electrons_per_atom": 9.8, "centre_eV": -4.65, "lower_mark_eV": -5.2, "upper_mark_eV": -4.3}, "Cd 4d": {"electrons_per_atom": 10.0, "centre_eV": -9.11, "lower_mark_eV": -9.3, "upper_mark_eV": -8.9}}, "states_at_the_fermi_level_per_eV_per_atom": 0.51, "mean_states_per_eV_per_atom_in_ranges_from_the_fermi_level": {"−1.5 to 0 eV": 0.35, "−0.3 to 0 eV": 0.56, "0 to 0.3 eV": 0.43, "0 to 1.5 eV": 0.54}, "shares_at_the_fermi_level_percent": {"Sr 4d": 43, "Au 5d": 3, "the rest": 53}, "states_at_the_fermi_level_per_eV_per_atom_of_its_element": {"Sr 4d": 0.66, "Au 5d": 0.046, "Cd 4d": 0.005}}, "ground_state": {"method": "r²SCAN", "program": "our DFT code", "energy_above_hull_meV_per_atom": 0, "magnetic_order": "none"}, "notes_on_the_results": {"notes": ["Within 1.5 eV of the Fermi level the density of states, per eV and atom and averaged over about 0.1 eV, is highest (0.73) at +1.10 eV. Within 1.5 eV of the Fermi level it is lowest (0.23) at −1.25 eV.", "The rest of the states lies in shells that aren't named, such as most elements' outer s, or in no orbital, as between the atoms. At the Fermi level it is so large that the named shells are a poor description. Most metals' empty p shells aren't projected on, so their neighbours' counts and shares take in part of that weight."]}, "run_times": {"this_property": ["Our DFT code, r²SCAN single point with density of states, 2 runs (12 atoms, 160 k-points, 1,080-point k-mesh for the density of states): 46 to 48 s each on 16 vCPUs (AMD EPYC).", "Of these, the runs added for the analysis of the shells (methods run: r²SCAN) used 12 vCPU-minutes.", "Of these, the runs added for the analysis of the Fermi level (methods run: r²SCAN) used 13 vCPU-minutes.", "A calculation may also rest on runs that weren't added for it."]}}